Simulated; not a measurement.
{"formula": "Ca2Pd3PtAl4", "space_group": "P-4m2", "property": "electric field gradients and quadrupole couplings", "method": {"name": "r²SCAN", "program": "our DFT code", "known_error": "These runs use's own PAW data, which differ from the ground state's."}, "notes": ["The gradients are for atoms at rest. Vzz is the tensor's principal value of largest size. A coupling is the size of eQVzz/h, for the isotope's tabulated quadrupole moment Q (Stone, IAEA, INDC(NDS)-0833, 2021). A site's number counts its element's sites in the structure's order.", "Spin–orbit coupling is left out, which can move the gradients at and beside Pt. In our tests it moved some heavy elements' by next to nothing, and Bi's in Bi₂Se₃ by over half.", "We haven't compared a gradient at Pt with measurement, so the known error doesn't cover it."], "structure": {"cell": {"a": 4.334, "c": 10.031}, "sites": [["Ca", "2g", 0, 0.5, 0.2438], ["Pd", "1a", 0, 0, 0], ["Pd", "2g", 0, 0.5, 0.6311], ["Pt", "1b", 0.5, 0.5, 0], ["Al", "1c", 0.5, 0.5, 0.5], ["Al", "1d", 0, 0, 0.5], ["Al", "2g", 0, 0.5, 0.8778]], "relaxed_in": "r²SCAN", "starting_structure": "a calculated one from the Alexandria database"}, "values": {"sites": {"Ca": {"Vzz_1e21_V_per_m2": 0.66, "asymmetry": 0.61, "isotope": "43Ca", "quadrupole_coupling_size_MHz": 0.655, "highest_NQR_line_MHz": 0.135}, "Pd1": {"Vzz_1e21_V_per_m2": 9.5, "asymmetry": 0.0, "isotope": "105Pd", "quadrupole_coupling_size_MHz": 152, "highest_NQR_line_MHz": 45.5}, "Pd2": {"Vzz_1e21_V_per_m2": null}, "Pt": {"Vzz_1e21_V_per_m2": 14.3, "asymmetry": 0.0, "Vzz_axis": "along c"}, "Al1": {"Vzz_1e21_V_per_m2": 0.28, "asymmetry": 0.0, "isotope": "27Al", "quadrupole_coupling_size_MHz": 0.983, "highest_NQR_line_MHz": 0.295}, "Al2": {"Vzz_1e21_V_per_m2": 0.35, "asymmetry": 0.0, "isotope": "27Al", "quadrupole_coupling_size_MHz": 1.23, "highest_NQR_line_MHz": 0.369}, "Al3": {"Vzz_1e21_V_per_m2": 1.15, "asymmetry": 0.5, "isotope": "27Al", "quadrupole_coupling_size_MHz": 4.09, "highest_NQR_line_MHz": 1.17}}}, "ground_state": {"method": "r²SCAN", "program": "our DFT code", "energy_above_hull_meV_per_atom": 44, "magnetic_order": "none"}, "notes_on_the_results": {"notes": ["In 10²¹ V/m², Vzz comes out as +0.11 (asymmetry 0.11) at Pd2. That isn't given as a value, since it changes much with the k-points.", "By Löwdin's projections in our DFT code, Pt's d orbitals hold 9.10 electrons, and dxy + dx²−y² − (dxz + dyz)/2 − dz² is −0.11, with z along the axis of Vzz. These counts move charge from anions to cations, so they compare only between sites with like neighbours, and to about 0.03 electron. A positive imbalance makes Vzz more positive, but uneven p orbitals, which aren't counted, often outweigh it.", "The gradient at Pd1 and Pt is what is left of large parts that cancel. In our repeats of gradients over 0.3 × 10²¹ V/m² that passed our other checks, our DFT code's and VASP's sizes differed by over a quarter at 3 of 36 sites of Pd.", "At Ca, Pd1, Al1, Al2 and Al3, a coarser mesh of k-points may change the gradient by up to a quarter, or by 0.04 × 10²¹ V/m² where it is small."]}, "run_times": {"this_property": ["Our DFT code, r²SCAN single point with electric field gradients (10 atoms, 2,048 k-points): 80 s on 4 vCPUs (Intel Xeon).", "Our DFT code, r²SCAN single point with electric field gradients on a coarser k-mesh as a check (10 atoms, 968 k-points): 72 s on 4 vCPUs (Intel Xeon).", "Our DFT code, r²SCAN single point (10 atoms, 486 k-points): 27 s on 4 vCPUs (AMD EPYC).", "Together these used 12 vCPU-minutes."]}}